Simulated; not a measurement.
{"formula": "W7Mo", "space_group": "Im-3m", "property": "relaxed structure and formation energy", "method": {"name": "r²SCAN", "program": "dft", "known_error": "On alloys and other crystals with few anions or none in our tests, it missed measured formation enthalpies by 0.05 eV per atom and volumes by 1.5% on average. Its competing phases and elements may have used one too. Put on one zero, their energies agreed within 0.13 meV per atom in nine of ten, but about one magnetic run in fifty ended in another state."}, "notes": ["A learned potential took the relaxation's first steps, and DFT finished it. No distortion of lower symmetry was looked for, except any that an order of spins or orbitals brings, so the crystal may be unstable against one.", "The values with spin–orbit coupling rest on a further run, with no atom moved. All the others leave it out.", "The hull is built from a list of measured and predicted phases of these elements, in the same method. Most of those were relaxed by a learned potential and then loosely by DFT, which in a few left the potential's cell as it was.", "In our tests the cohesive energies of 22 transition metals missed by 0.4 eV per atom on average, and a compound carries its elements' errors in proportion.", "The states at the Fermi level are averaged over about 0.1 eV.", "A label such as W1 counts that element's sites, in the structure's order.", "The formation energy is relative to bcc W and bcc Mo."], "structure": {"cell": {"a": 6.336}, "sites": [["W", "6b", 0, 0.5, 0.5], ["W", "8c", 0.25, 0.25, 0.25], ["Mo", "2a", 0, 0, 0]], "relaxed_in": "r²SCAN", "before_relaxation": {"source": "an ordered model of a disordered alloy, made by putting other elements into a structure from the Materials Project or the Crystallography Open Database and relaxing it with the learned potential PET-OMat", "space_group": "Im-3m", "cell": {"a": 6.365}, "sites": [["W", "6b", 0, 0.5, 0.5], ["W", "8c", 0.25, 0.25, 0.25], ["Mo", "2a", 0, 0, 0]]}}, "values": {"formation_energy_eV_per_atom": 0.005, "energy_above_hull_meV_per_atom": 8, "cohesive_energy_eV_per_atom": 7.67, "band_gap_eV": 0.0, "states_at_fermi_level_per_eV_per_atom": 0.38, "unenhanced_sommerfeld_coefficient_mJ_per_K2_per_mol_of_atoms": 0.9, "density_g_per_cm3": 18.06, "volume_Å3_per_atom": 15.89, "magnetic_order": "none", "formation_energy_with_spin_orbit_eV_per_atom": 0.006, "band_gap_with_spin_orbit_eV": 0.0, "states_at_fermi_level_with_spin_orbit_per_eV_per_atom": 0.39, "dimensions_of_bonding": 3, "is_polar": false, "nearest_neighbours_Å": {"W–Mo": 2.74, "W–W": 2.74}, "neighbours": {"W1": "12 W (8 at 2.74 and 4 at 3.17 Å) and 2 Mo at 3.17 Å", "W2": "12 W (6 at 2.74 and 6 at 3.17 Å) and 2 Mo at 2.74 Å", "Mo": "14 W (8 at 2.74 and 6 at 3.17 Å)"}, "lowest_mixture_of_other_formulas": [{"formula": "W", "share_of_atoms": 0.75}, {"formula": "WMo", "space_group": "Pm-3m", "share_of_atoms": 0.25, "formation_energy_eV_per_atom": -0.008, "structure_is_from": "OQMD"}], "energy_above_that_mixture_meV_per_atom": 7}, "notes_on_the_results": {"notes": ["The crystal lies 8 meV per atom above another structure of this formula, one from Alexandria in space group R-3m. That structure has a formation energy of −0.003 eV per atom and 15.9 Å³ per atom, and is listed with 16 atoms in its primitive cell. On its own mesh of k-points, that structure's gap is zero in r²SCAN.", "No lower state came from starting with parallel or opposed spins."]}, "run_times": {"relaxation_and_ground_state": ["The learned potential PET-MAD, first guess at the structure, which DFT may not use (8 atoms): 9 s on 4 vCPUs (Intel Xeon).", "r²SCAN single point, 14 runs: from 6 s (8 atoms, 7×7×7 k-mesh, spin-polarised, light settings) to 83 s (16 atoms, 128 k-points, spin-polarised, light settings) on 4 vCPUs, summing to 4.1 min.", "r²SCAN single point (8 atoms, 7×7×7 k-mesh, spin-polarised, light settings): 12 s on 16 vCPUs (AMD EPYC).", "r²SCAN relaxation (8 atoms, 7×7×7 k-mesh, 4 steps): 19 s on 4 vCPUs (Intel Xeon).", "r²SCAN single point with band energies (8 atoms, 7×7×7 k-mesh, bands at 72 k-points): 9 s on 4 vCPUs (Intel Xeon Platinum 8488C).", "r²SCAN single point with density of states (8 atoms, 6×6×6 k-mesh, 12×12×12 k-mesh for the density of states): 6 s on 4 vCPUs (AMD EPYC 9R14).", "r²SCAN+SOC single point with density of states (8 atoms, 6×6×6 k-mesh, 12×12×12 k-mesh for the density of states): 42 s on 4 vCPUs (Intel Xeon Platinum 8259CL).", "Together these used 25 vCPU-minutes."]}}